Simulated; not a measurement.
{"formula": "C7H8O", "space_group": "P2_1", "property": "band gap", "method": {"name": "HSE06, without phonons or spin–orbit coupling, but for the values that name the coupling", "program": "dft", "known_error": "In our tests on crystals of molecules or rare-gas atoms, HSE06's gap was 2 to 4.6 eV narrower than our G₀W₀'s and 3.8 narrower than one measured band gap, though 0.3 above one edge of absorption."}, "notes": ["HSE06's band edges were sought on its k-mesh, at points where the ground state's bands lie at or near their edges, and where its own levels pointed to a narrower gap. So a place that symmetry doesn't fix is usually taken from those bands, and is only rough.", "Coordinates of k are in the reciprocal axes of the conventional cell."], "caution": "The crystal's structure or ground state is in some doubt; see the notes after the results.", "structure": {"cell": {"a": 5.534, "b": 4.714, "c": 10.824, "beta": 90.62}, "sites": [["C", "2a", 0.0553, 0, 0.1773], ["C", "2a", 0.0827, 0.7923, 0.6547], ["C", "2a", 0.0789, 0.0947, 0.2983], ["C", "2a", 0.1334, 0.6005, 0.8966], ["C", "2a", 0.2704, 0.8963, 0.7285], ["C", "2a", 0.2952, 0.7974, 0.8496], ["C", "2a", 0.4446, 0.1156, 0.6818], ["H", "2a", 0.0618, 0.8667, 0.5604], ["H", "2a", 0.1816, 0.8466, 0.1408], ["H", "2a", 0.1532, 0.5223, 0.9904], ["H", "2a", 0.2234, 0.016, 0.3571], ["H", "2a", 0.3997, 0.3221, 0.7217], ["H", "2a", 0.3721, 0.5601, 0.2869], ["H", "2a", 0.4434, 0.8747, 0.9072], ["H", "2a", 0.5088, 0.4718, 0.4868], ["O", "2a", 0.438, 0.1508, 0.5516]], "relaxed_in": "r²SCAN+rVV10", "starting_structure": "a measured one from the Crystallography Open Database"}, "values": {"band_gap_eV": 4.88, "gap_type": "indirect", "valence_top_at": "near k = (0.33, 0.47, 0.45)", "conduction_bottom_at": "zone-boundary point k = (0.5, 0, 0)", "least_direct_gap_eV": 5.33, "least_direct_gap_at": "zone-boundary point k = (0, 0.5, 0)", "band_gap_with_spin_orbit_eV": 4.88}, "ground_state": {"method": "r²SCAN+rVV10", "program": "dft", "energy_above_hull_meV_per_atom": 156, "band_gap_eV": 4.1, "magnetic_order": "none"}, "notes_on_the_results": {"notes": ["Spin–orbit coupling doesn't change the gap in r²SCAN on this structure, and so is taken not to change HSE06's.", "The remaining notes are on the crystal's structure and ground state.", "The crystal's relaxation moved far from the starting structure.", "Its volume ends 8% smaller than in the measured structure from which it began. The calculation leaves out thermal and zero-point expansion."]}, "run_times": {"this_property": ["HSE06 single point with band energies (32 atoms, 16 k-points, bands at 7 k-points): 20 s on 16 vCPUs (AMD EPYC).", "r²SCAN single point (32 atoms, 32 k-points): 14 s on 4 vCPUs (AMD EPYC).", "r²SCAN single point (32 atoms, 128 k-points): 10 s on 16 vCPUs (AMD EPYC).", "r²SCAN single point with band energies, 2 runs (32 atoms, 32 k-points): 7 s (bands at 30 k-points) and 13 s (bands at 94 k-points) on 16 vCPUs (AMD EPYC).", "r²SCAN single point with band energies, 4 runs (32 atoms, 32 k-points): from 14 s (bands at 8 k-points) to 17 s (bands at 10 k-points) on 4 vCPUs (AMD EPYC), summing to 63 s.", "r²SCAN+SOC single point with band energies (32 atoms, 32 k-points, with a search for the band edges over many further k-points): 42 s on 16 vCPUs (AMD EPYC).", "Together these used 30 vCPU-minutes.", "Of these, the runs added for a study of the band edges with spin–orbit coupling (methods run: r²SCAN, r²SCAN+SOC) used 24 vCPU-minutes.", "A calculation may also rest on runs that weren't added for it."]}}